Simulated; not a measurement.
{"formula": "FeInO3", "space_group": "P6_3/mmc", "property": "surface energy and band edges", "of": {"face": "(1 0 -1 0)", "termination": "FeO2, with In2O2 at 0.96 Å beneath it as cut"}, "method": {"name": "r²SCAN+U (U = 2.5 eV on Fe) on a slab, with HSE06 for the band edges that are marked so", "program": "dft", "known_error": "Magnets with a gap are untested, and on ten faces of other crystals ionisation energies were on average 0.8 eV too low in r²SCAN and 0.4 eV off in HSE06, and up to 1.7 and 1.1 too low. No slab in those tests had a U."}, "notes": ["The slab was started in the crystal's magnetic order, and no other was tried at the face.", "The band edges are the crystal's own, and leave out the face's states in the gap.", "The moments are sizes, for each element's outermost atoms, however deep those lie. Each is within a sphere whose radius is about 0.4 of its atom's shortest bond, so a change in that bond at the face changes the value by that alone.", "The cut breaks 9.8 In–O (2.20 Å) and 4.9 Fe–O (1.94 Å) bonds per nm², for the two new faces together.", "With a U, the d or f electrons at a face may have several states, and no other was sought.", "The slab is bare and stoichiometric. A learned potential (PET-OMat) chose its cut and starting positions, from which r²SCAN+U relaxed it, with its middle held. A reconstruction may have been missed.", "The remaining notes are on the crystal's structure and ground state.", "In our tests on oxides, the gap in r²SCAN with a U missed measured ones by 0.5 eV on average, and was about as often too wide as too narrow.", "r²SCAN+U can choose the wrong magnetic order, or give one to a crystal that really has none."], "caution": "Some of these results are doubtful; see the notes after them.", "structure": {"cell": {"a": 3.342, "c": 12.221}, "sites": [["Fe", "2c", "1/3", "2/3", 0.25], ["In", "2a", 0, 0, 0], ["O", "2b", 0, 0, 0.25], ["O", "4f", "1/3", "2/3", 0.0856]], "relaxed_in": "r²SCAN+U (U = 2.5 eV on Fe)", "starting_structure": "a measured one from the Crystallography Open Database", "slab": {"atoms": 120, "thickness_A": 17.4, "surface_cell": {"a": 6.68, "b": 12.22, "gamma": 90.0}}}, "values": {"surface_energy_J_per_m2": 1.22, "ionisation_energy_eV": 5.86, "electron_affinity_eV": 3.82, "ionisation_energy_hse06_eV": 6.5, "electron_affinity_hse06_eV": 3.43, "gap_at_face_eV": 1.2, "filled_surface_states_above_valence_top_eV": 0.28, "empty_surface_states_below_conduction_bottom_eV": 0.55, "tensile_surface_stress_averaged_over_directions_N_per_m": 1.5, "outer_atoms_move_out_from_slab_middle_A": {"Fe": -0.2, "O": 0.03}, "moment_within_spheres_of_topmost_atoms_μB": {"Fe": 3.71}, "their_moment_within_spheres_in_the_crystal_μB": {"Fe": 3.84}}, "ground_state": {"method": "r²SCAN+U", "program": "dft", "energy_above_hull_meV_per_atom": 11, "magnetic_order": "antiferromagnetic"}, "notes_on_the_results": {"notes": ["The surface stress isn't converged with thickness: a thinner slab gives 1.8 N/m.", "The remaining notes are on the crystal's structure and ground state.", "A non-collinear magnetic order, of which none was calculated, is likely to be lower.", "In its magnetic order, a distortion shifts atoms by up to 0.02 Å, which is averaged out in the structure that is given."]}, "run_times": {"this_property": ["The learned potential PET-OMat, first guess at the structure, which DFT may not use (40 atoms): 9 s on 4 vCPUs (AMD EPYC).", "The learned potential PET-OMat, screening and relaxations of candidate slabs, 5 runs: from 10 s (at most 96 atoms) to 9.1 min (at most 200 atoms, 5 faces) on 16 vCPUs (AMD EPYC), summing to 18 min.", "r²SCAN+U relaxation in a fixed cell (80 atoms, 6 k-points, spin-polarised, cell with vacuum, 6 steps): 95 s on 16 vCPUs (Intel Xeon).", "r²SCAN+U single point (80 atoms, 6 k-points, spin-polarised, cell with vacuum): 3.5 min on 4 vCPUs (Intel Xeon Platinum 8259CL).", "r²SCAN+U single point (40 atoms, 30 k-points, spin-polarised): 17 s on 16 vCPUs (AMD EPYC).", "r²SCAN+U relaxation in a fixed cell, 5 runs (spin-polarised, cell with vacuum): from 3.3 min (120 atoms, 6 k-points, 7 steps) to 19 min (240 atoms, 4 k-points, 9 steps) on 16 vCPUs, summing to 34 min.", "r²SCAN+U single point, 10 runs (spin-polarised): from 16 s (80 atoms, 2 k-points, cell with vacuum) to 14 min (240 atoms, 10 k-points, cell with vacuum) on 16 vCPUs, summing to 32 min.", "r²SCAN+U single point with band energies, 4 runs (spin-polarised): from 9 s (40 atoms, 18 k-points, bands at 1 k-point) to 16 min (240 atoms, 10 k-points, bands at 11 k-points, cell with vacuum) on 16 vCPUs (AMD EPYC), summing to 25 min.", "HSE06 single point, 3 runs (spin-polarised): from 41 s (40 atoms, 18 k-points) to 12 min (160 atoms, 2 k-points, cell with vacuum) on 16 vCPUs (AMD EPYC), summing to 15 min.", "r²SCAN+U single point, with its SCF unconverged (80 atoms, 12 k-points, spin-polarised, cell with vacuum): 26 min on 16 vCPUs (AMD EPYC).", "r²SCAN+U single point, unfinished (80 atoms, 12 k-points, spin-polarised, cell with vacuum): 8.3 h on 32 vCPUs (Intel Xeon).", "HSE06 single point, out of memory (160 atoms, 3 k-points, spin-polarised, cell with vacuum): 56 s on 16 vCPUs (AMD EPYC).", "Together these used 308 vCPU-hours.", "These runs were for 4 cuts of its faces together."]}}